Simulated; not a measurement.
{"formula": "La4NiAg", "space_group": "P2_1/m", "property": "magnetic moments under pressure", "method": {"name": "r²SCAN, from cells of slightly less and more volume with the shape and atoms relaxed, at 0 K", "program": "dft", "known_error": "In our tests of r²SCAN on three strongly magnetic metals, the net moment's fall with pressure was within 12% of the measured one in two of them, but three times too small in YFe₂, and in 29 crystals whose d ln m/d ln V was 1 or more, another meta-GGA found no magnetic order in half, and typically differed by a factor of two in the rest."}, "caution": "The crystal's structure or ground state is in some doubt; see the notes after the results.", "structure": {"cell": {"a": 6.403, "b": 7.276, "c": 8.276, "beta": 109.51}, "sites": [["La", "2e", 0.0625, 0.25, 0.4207], ["La", "2e", 0.0791, 0.25, 0.8712], ["La", "4f", 0.4774, 0.0054, 0.2737], ["Ni", "2e", 0.7088, 0.25, 0.5538], ["Ag", "2e", 0.7151, 0.25, 0.0564]], "relaxed_in": "r²SCAN", "starting_structure": "a calculated one from the Alexandria database"}, "values": {"log_moment_slope_with_log_volume": 6.98, "hydrostatic_bulk_modulus_GPa": 31.7}, "ground_state": {"method": "r²SCAN", "program": "dft", "energy_above_hull_meV_per_atom": 27, "magnetic_order": "antiferromagnetic"}, "notes_on_the_results": {"notes": ["With 2% less and more volume (steps of 0.02 in ln V), and the shape and atoms relaxed, in the same magnetic order, the pressure changes by +0.65 and −0.61 GPa, which is a bulk modulus of 31.7 GPa. Each 1% of volume changes a by 0.46%, b by 0.39% and c by 0.06%, and the angles too.", "The integral of the spin density's size, which is 0.24 μB per atom, changes by −14.52% when squeezed and by +13.39% when stretched, so d ln m/d ln V is 6.98.", "The remaining notes are on the crystal's structure and ground state.", "DFT often gives a metal weak moments that the real one lacks, so this one's may not be real."]}, "run_times": {"this_property": ["r²SCAN relaxation in a fixed cell, 7 runs (12 atoms, 252 k-points, spin-polarised): from 5.3 min (2 steps) to 13 min (4 steps) on 16 vCPUs (Intel Xeon), summing to 65 min."]}}